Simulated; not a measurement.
{"formula": "ScTa4Mn5", "space_group": "P4/mmm", "property": "Bader charges", "method": {"name": "r²SCAN, with Bader's analysis of the density", "program": "our DFT code", "known_error": "In our tests on over 100 crystals, our DFT code's and VASP's mean charges of an element differed by 0.01 e in the median, and by about 0.3 e at most, in perchlorates, where our DFT code's match a calculation with all the electrons."}, "notes": ["Sites are numbered by element in the order of the structure's list, and are given only where an element's atoms differ by 0.05 e or more.", "A Bader charge is not an oxidation state: in a salt it's usually smaller, and in an alloy it also counts how the atoms share the space.", "Our own script averages the atoms' charges, and gives any maximum of the density on a bond between two like atoms of a non-metal or metalloid to those atoms.", "Electrons between the atoms, as in an electride, count as an atom's unless the density has a maximum there.", "The values leave out spin–orbit coupling.", "The remaining notes are on the crystal's structure and ground state.", "r²SCAN can give a metal moments that are too large, or that the real one lacks, and can choose the wrong order.", "r²SCAN's large moments on Mn made several metals' volumes over 5% too large in our tests."], "structure": {"cell": {"a": 3.056, "c": 16.392}, "sites": [["Sc", "1a", 0, 0, 0], ["Ta", "2g", 0, 0, 0.2221], ["Ta", "2g", 0, 0, 0.4076], ["Mn", "1d", 0.5, 0.5, 0.5], ["Mn", "2h", 0.5, 0.5, 0.1223], ["Mn", "2h", 0.5, 0.5, 0.3139]], "relaxed_in": "r²SCAN", "starting_structure": "a calculated one from the Alexandria database"}, "values": {"mean_charges_e": {"Sc": 1.24, "Ta": 0.62, "Mn": -0.75}, "charges_of_unlike_sites_e": {"Ta1": 0.51, "Ta2": 0.73}, "mean_basin_volumes_Å3": {"Sc": 12.7, "Ta": 15.3, "Mn": 15.8}}, "ground_state": {"method": "r²SCAN", "program": "our DFT code", "energy_above_hull_meV_per_atom": 75, "magnetic_order": "ferromagnetic"}, "run_times": {"this_property": ["Our DFT code, r²SCAN single point with Bader charges (10 atoms, 576 k-points, spin-polarised): 2.1 min on 4 vCPUs (AMD EPYC)."]}}